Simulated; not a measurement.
{"formula": "Y3GeTe2", "space_group": "C2/c", "property": "electric field gradients and quadrupole couplings", "method": {"name": "r²SCAN+rVV10", "program": "dft", "known_error": "In our tests on 74 crystals, 83 quadrupole couplings of various elements lay typically 10% from the measured ones, and within 25% four times in five, though small ones can be far off."}, "notes": ["The gradients are for atoms at rest. Vzz is the tensor's principal value of largest size. A coupling is the size of eQVzz/h, for the isotope's tabulated quadrupole moment Q (Stone, IAEA, INDC(NDS)-0833, 2021). A site's number counts its element's sites in the structure's order.", "Spin–orbit coupling is left out, which can move the gradients at and beside Te. In our tests it moved some heavy elements' by next to nothing, and Bi's in Bi₂Se₃ by over half."], "caution": "Some of these results are doubtful; see the notes after them.", "values": {"sites": {"Y1": {"Vzz_1e21_V_per_m2": -6.39, "asymmetry": 0.06}, "Y2": {"Vzz_1e21_V_per_m2": 2.85, "asymmetry": 0.48}, "Ge": {"Vzz_1e21_V_per_m2": -1.95, "asymmetry": 0.13, "Vzz_axis": "towards a neighbouring Y", "isotope": "73Ge", "quadrupole_coupling_size_MHz": 9.24, "highest_NQR_line_MHz": 1.54}, "Te1": {"Vzz_1e21_V_per_m2": -2.71, "asymmetry": 0.32}, "Te2": {"Vzz_1e21_V_per_m2": 6.02, "asymmetry": 0.08}}}, "structure": {"cell": {"a": 7.504, "b": 12.808, "c": 7.382, "beta": 109.65}, "sites": [["Y", "4c", 0.25, 0.25, 0], ["Y", "8f", 0.2172, 0.0738, 0.4954], ["Ge", "4e", 0, 0.9106, 0.25], ["Te", "4e", 0, 0.2586, 0.25], ["Te", "4e", 0, 0.581, 0.25]], "relaxed_in": "r²SCAN+rVV10", "starting_structure": "a calculated one from the Alexandria database"}, "ground_state": {"method": "r²SCAN+rVV10", "program": "dft", "energy_above_hull_meV_per_atom": 15, "magnetic_order": "none"}, "notes_on_the_results": {"notes": ["By Löwdin's projections, Ge's p orbital along the axis of Vzz holds 1.16 electrons, and the two across it 1.15 each on average. These counts move charge from anions to cations, so they compare only between sites with like neighbours, and to about 0.03 electron. In our tests an imbalance of under 0.2 electron followed the gradient poorly.", "At Y1, Y2, Te1 and Te2, a coarser mesh of k-points may change the gradient by up to a quarter, or by 0.04 × 10²¹ V/m² where it is small.", "The remaining notes are on the crystal's structure and ground state.", "The crystal lies 15 meV per atom above another structure of this formula, one built by analogy with a form of Ce₃GeTe₂, in space group C2/m."]}, "run_times": {"this_property": ["r²SCAN+rVV10 single point with electric field gradients, 2 runs (12 atoms): 28 s (288 k-points) and 40 s (576 k-points) on 16 vCPUs (Intel Xeon).", "r²SCAN+rVV10 single point (12 atoms, 288 k-points): 28 s on 16 vCPUs (Intel Xeon).", "Together these used 26 vCPU-minutes."]}}